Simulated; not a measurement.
{"material": "amorphous Zr₅₁Si₂₉N₂₀", "nominal_atomic_percent": {"N": 20.0, "Si": 29.0, "Zr": 51.0}, "how_its_cells_were_made": "The learned potential PET-MAD-S 1.6 cooled 6 melts of about 100 atoms (starting temperature 3200 to 3800 K) at 70 to 83 K/ps, with its pressure corrected to DFT's, to 45% of their starting temperature, and then to 300 K in a few ps. VASP, in r²SCAN at one k-point, without spin, then relaxed each glass's atoms and volume at 0 K. Springs keep nitrogen atoms from pairing while a cell is hot, so a real melt might lose that nitrogen as gas. So fast a quench leaves more disorder than a real glass has, and the composition may really crystallise or unmix. A quench can leave far fewer Si–N bonds than a sputtered film has.", "cell": "Number 5 of 6. One cell's values scatter about the glass's.", "atoms_in_the_cell": {"N": 20, "Si": 29, "Zr": 51}, "structure": {"method": "A learned potential's quench, relaxed in r²SCAN by VASP.", "cubic_cell_side_angstrom": 11.911, "positions_angstrom": {"N": [[2.08, 5.93, 2.23], [4.72, 4.3, 6.06], [4.47, 5.68, 8.78], [4.71, 4.07, 3.21], [1.72, 3.83, 3.79], [5.79, 9.99, 4.4], [10.79, 4.02, 4.15], [6.82, 3.76, 8.27], [9.37, 2.41, 7.68], [4.4, 5.71, 0.9], [0.09, 7.03, 0.82], [2.93, 10.83, 5.88], [5.05, 1.28, 7.25], [7.9, 5.48, 3.1], [0.44, 9.7, 3.82], [4.59, 2.74, 10.23], [6.94, 1.15, 9.64], [3.13, 11.84, 9.19], [4.3, 8.36, 7.39], [10.71, 7.25, 3.31]], "Si": [[6.0, 10.11, 11.17], [3.22, 0.56, 3.61], [7.66, 9.24, 1.71], [9.47, 5.98, 9.13], [1.23, 1.89, 0.86], [3.5, 0.86, 1.17], [6.97, 9.34, 8.96], [10.45, 0.3, 3.67], [7.39, 2.0, 4.74], [0.68, 11.82, 11.61], [1.29, 6.61, 6.99], [10.86, 0.8, 10.18], [7.54, 2.52, 0.85], [9.47, 10.12, 0.48], [10.3, 2.92, 11.02], [10.7, 6.01, 6.99], [1.99, 3.14, 7.72], [7.79, 10.92, 7.2], [7.15, 6.68, 6.19], [2.07, 8.51, 9.94], [1.54, 4.18, 11.27], [2.25, 7.18, 4.97], [7.64, 5.77, 11.38], [3.27, 9.0, 1.58], [0.47, 1.75, 6.51], [7.5, 0.14, 1.38], [11.47, 9.75, 7.26], [10.37, 9.88, 9.4], [11.16, 3.4, 1.14]], "Zr": [[7.79, 3.16, 10.11], [1.24, 11.07, 2.26], [4.55, 4.75, 10.91], [8.6, 8.21, 10.7], [1.01, 7.97, 2.6], [0.99, 11.04, 9.14], [7.82, 11.16, 4.12], [0.72, 11.21, 5.33], [5.32, 0.11, 5.38], [2.96, 0.66, 7.19], [8.3, 11.49, 10.23], [9.97, 2.44, 5.48], [11.9, 8.97, 11.76], [5.57, 2.0, 2.75], [6.34, 4.54, 4.69], [0.07, 5.34, 2.68], [11.13, 3.39, 8.55], [11.65, 8.03, 5.28], [3.99, 6.47, 2.99], [0.59, 4.45, 5.58], [8.94, 3.44, 2.89], [10.2, 0.26, 7.7], [9.02, 6.86, 1.72], [2.24, 5.51, 9.08], [3.44, 3.17, 4.89], [9.48, 5.91, 4.59], [10.22, 9.5, 2.97], [11.67, 7.61, 8.95], [11.1, 5.67, 11.44], [0.37, 2.24, 3.36], [5.26, 10.74, 2.18], [2.36, 9.07, 7.17], [4.59, 7.97, 9.43], [3.29, 10.66, 11.19], [7.25, 1.65, 7.5], [4.22, 6.32, 6.6], [5.36, 11.61, 8.83], [6.64, 7.78, 3.69], [9.08, 8.32, 7.27], [8.53, 4.42, 7.16], [3.55, 9.53, 4.28], [5.96, 9.09, 6.45], [6.72, 6.01, 8.83], [5.66, 1.2, 11.45], [2.39, 6.71, 0.19], [6.33, 4.85, 1.7], [5.64, 7.67, 0.58], [4.72, 3.43, 8.04], [2.68, 1.92, 10.31], [10.12, 0.84, 0.98], [2.92, 3.93, 1.9]]}}, "density": {"method": "The volume that VASP's r²SCAN gave after the learned potential's quench.", "known_error": "Against 31 measured amorphous metals it was 3% high on average, and its root-mean-square error in a change was 9%.", "g_per_cm3": 5.65}, "resistivity": {"method": "Calculated by the Kubo–Greenwood formula, in r²SCAN without spin, by our plane-wave PAW DFT code, at 500 eV on a shifted 3×3×3 mesh. The formula's delta function is broadened to a half-width of 0.1 eV at 1/e of its height. The conductivity is averaged over the axes. The structure is VASP's relaxed one, with no thermal motion, so the temperature enters only by the Fermi function. Spin–orbit coupling, localisation beyond the cell, and a real sample's impurities, voids and surfaces are left out.", "known_error": "It narrowly missed our bar on 93 measured amorphous metals with under 40% of Mn, Fe and Co. It was about 10% low on average, and the root-mean-square error of the logarithm was 26% (32% among films), against 53% for one constant. By a split made afterwards, the 71 that are based on transition metals give 21% against 28%, with 83% of clearly different pairs in the right order, where our bar is 85%. All ten that measure over 300 µΩ cm came out at 0.4 to 0.7 of that. Only one of the 93 held nitrogen, and none was a boride or phosphide of an early transition metal.", "cautions": ["Some of these results are doubtful; see the notes after them."], "at_300_k_microohm_cm": 250.0, "at_other_broadenings_microohm_cm": {"0.05 eV": 279.0, "0.2 eV": 241.0, "0.4 eV": 231.0}, "notes_on_the_results": {"cautions": ["In this cell, the program found no broadening at which the conductivity is level at 300 K.", "The ten checked alloys that were calculated at over 200 µΩ cm came out at 0.5 to 1.4 of their measured values, and mostly too low."]}}, "density_of_states": {"method": "Our sums over the same levels, in r²SCAN without spin, by our plane-wave PAW DFT code, each broadened by exp(−x²/s²) with s = 0.15 eV, and counting both spins.", "known_error": "It wasn't checked against measurements. A measured Sommerfeld coefficient is larger than the bare one, by the electrons' coupling to vibrations and spins.", "at_the_fermi_level_per_ev_and_atom": 0.44}, "run_times": ["r²SCAN ground state and Kubo–Greenwood sums in our DFT code (100 atoms): 150 s on 16 vCPUs (AMD EPYC)."]}